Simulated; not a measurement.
{"formula": "CsUO3Cl", "space_group": "P2_1/m", "property": "effective masses", "method": {"name": "r²SCAN without spin–orbit coupling or phonons, as the bare bands' conductivity masses, averaged over each edge's carriers at 300 K", "program": "The DFT code and BoltzTraP2 26.3.1"}, "notes": ["A carrier's mass is the harmonic mean over directions.", "The distance to the next band is the least at one k-point, among the states within 0.1 eV of the edge.", "A density-of-states mass gives the effective density of states at 300 K, and can lie under the conductivity mass where a band isn't parabolic.", "Values are capped at 50 mₑ. A heavier mass is only rough, and the interpolation's noise can make it far too light.", "In reality an actinide's 5f bands are much changed by spin–orbit coupling and by correlation, which are left out, so the figures for any edge that is made of them are only a rough guide.", "Coordinates of k are in the reciprocal axes of the conventional cell.", "The remaining notes are on the crystal's structure and ground state.", "Where empty 5f levels set the gap, that in r²SCAN can be far narrower than a hybrid functional's, and we haven't tested it against measurement.", "With spin–orbit coupling a gap in r²SCAN is usually too narrow, so it needn't be nearer the real one than the gap without."], "caution": "Some of these results are doubtful; see the notes after them.", "values": {"electron_mass_mₑ": 22, "electron_masses_by_direction_mₑ": {"along b": 7.3, "at 3° from [101]": "over 50", "at 4° from [10−1]": "over 50"}, "electron_density_of_states_mass_mₑ": 19, "effective_density_of_conduction_states_at_300_K_per_cm3": 2.1e+21, "conduction_bottom_at": "zone-boundary point k = (0.5, 0, −0.5)", "distance_to_the_next_conduction_band_eV": 0.0, "hole_mass_mₑ": 6.6, "hole_masses_by_direction_mₑ": {"along b": 2.5, "at 2° from a": 18, "at 2° from the normal to the ab plane": "over 50"}, "hole_density_of_states_mass_mₑ": 7.6, "effective_density_of_valence_states_at_300_K_per_cm3": 5.3e+20, "valence_top_at": "zone-boundary point k = (0, 0, 0.5)", "distance_to_the_next_valence_band_eV": 0.32}, "structure": {"cell": {"a": 7.835, "b": 4.138, "c": 8.89, "beta": 105.58}, "sites": [["Cs", "2e", 0.148, 0.25, 0.2527], ["U", "2e", 0.3815, 0.25, 0.8309], ["O", "2e", 0.175, 0.25, 0.8894], ["O", "2e", 0.5529, 0.25, 0.0815], ["O", "2e", 0.5742, 0.25, 0.7548], ["Cl", "2e", 0.7796, 0.25, 0.4082]], "relaxed_in": "r²SCAN", "starting_structure": "a measured one from the Crystallography Open Database"}, "ground_state": {"method": "r²SCAN", "program": "dft", "energy_above_hull_meV_per_atom": 0, "magnetic_order": "none"}, "notes_on_the_results": {"notes": ["The conduction band comes within 0.02 eV of its bottom at the zone-boundary point k = (0, 0, 0.5) too.", "Electrons, whose edge lies at the zone-boundary point k = (0.5, 0, −0.5): 7.31 mₑ along b, 2700 at 3° from [101] and 9100 at 4° from [10−1], with a harmonic mean of 21.9. Their band comes within 0.02 eV of that edge at the zone-boundary point k = (0, 0, 0.5), where the gap counts as direct. Their density-of-states mass, with all bands and valleys, is 19.3 mₑ. At the edge's own wavevector, the next band lies 0.07 eV higher. Among the states within 0.1 eV of the edge, that vertical distance falls to zero.", "Holes, whose edge lies at the zone-boundary point k = (0, 0, 0.5): 2.53 mₑ along b, 18.4 at 2° from a and 180 at 2° from the normal to the ab plane, with a harmonic mean of 6.60. Their density-of-states mass, with all bands and valleys, is 7.60 mₑ. At the edge's own wavevector, the next band lies 0.35 eV lower. Among the states within 0.1 eV of the edge, that vertical distance falls to about 0.32 eV.", "HSE06 puts the conduction bottom at Γ, so the electrons' masses may differ from these.", "HSE06 puts the valence top at Γ, so the holes' masses may differ from these."], "on_the_method": {"known_error": "We have no test on bands as narrow as its electrons' and holes', whose masses depend strongly on the functional, and whose real carriers often hop as small polarons."}}, "run_times": {"this_property": ["r²SCAN single point with band energies, 4 runs (12 atoms, 36 k-points): from 7 s (bands at 59 k-points) to 18 s (bands at 320 k-points) on 16 vCPUs (AMD EPYC), summing to 55 s.", "r²SCAN single point with band energies (12 atoms, 36 k-points, bands at 28 k-points): 12 s on 4 vCPUs (AMD EPYC).", "BoltzTraP2, band interpolation and Boltzmann transport (12 atoms, 8 bands, 291 irreducible k-points): 5 s on 4 vCPUs (Intel Xeon).", "Together these used 16 vCPU-minutes."]}}